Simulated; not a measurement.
{"material": "amorphous Sc₀.₈La₀.₂O₁.₅ on GaN", "family": "amorphous insulators on GaN and silicon carbide", "design": {"channel": "GaN", "host": "Sc", "guest": "La", "share": 0.2, "nitrogen": 0}, "what": "one periodic stack of amorphous Sc₀.₈La₀.₂O₁.₅ and GaN(0001), with two interfaces", "formula": "Ga120La9Sc35H18N120O75", "method": "Quenched from the melt with the learned potential PET-MAD, and partly relaxed in r²SCAN with the channel's inner planes held. The barriers use this stack's line-up, HSE06 edges for the channel, and dielectric-dependent PBE0 edges for the vibrating glass. The channel is two mirrored halves, whose backs are capped with hydrogen and face each other across a gap.", "check_against_measurements": {"summary": "Barriers for holes were compared with 18 photoemission values from three groups, mostly of simple oxides on GaN. A change of insulator within one group's values was 0.63 eV off, against 1.03 eV for predicting no change, but among the metal oxides alone it was hardly better than predicting no change. Barriers for electrons failed the same check (1.6 eV off, no better than no change), and oxynitrides, the interface's own dipole and the other properties are unchecked.", "properties": {"barrier for holes": {"bar": "missed, with an error in a change of 0.63 eV, where 0.5 was allowed and predicting no change gives 1.03", "least_change_taken_as_resolved": "0.65 eV"}}, "failed": {"barrier for electrons": "an error in a change of 1.63 eV, against a bar of 0.50 and 1.60 for predicting no change"}}, "known_limit": "Against 12 measured cases on GaN and SiC, ten of this method's conduction edges were within about 0.8 eV, as often high as low. MgO's was about 3 eV too low, and that of an oxide of Al and Ti 1.5 eV too high. So a change in the barrier for electrons between insulators was no better than predicting none.", "caveats": ["By our own rule, a cell is partly crystallised if its cations' strongest Bragg peak is over half a perfect crystal's. Glassy ones have 0.15 to 0.4 of it, and some lie between.", "The hybrid's gaps of these glasses can miss those of real films by about 2 eV either way. Silica's is 9.9 eV against a measured 8.9 (Afanas'ev and Stesmans, 2000), and MgO's barriers on GaN are 2.3 eV for holes and 0.1 for electrons, against a measured 1.2 and 2.8 (Supardan and colleagues, 2019)."], "quench_ps": 13.8, "partly_crystallised": false, "strongest_bragg_peak_of_the_cations": 0.222, "barriers_ev": {"electrons": 1.365, "holes": 1.315}, "r2scan_gap_at_one_k_point_ev": 2.378, "largest_force_left_ev_angstrom": 0.196, "structure_from_learned_potential": {"lattice_angstrom": [[9.567, 5.524, 0.0], [-9.567, 5.524, 0.0], [0.0, 0.0, 46.818]], "sites_fractional": [["Ga", 0.0028, 0.5026, 0.6026], ["Ga", 0.1772, 0.8349, 0.5991], ["Ga", 0.0011, 0.9981, 0.5985], ["Ga", 0.1671, 0.3321, 0.5993], ["Ga", 0.3305, 0.6586, 0.5975], ["Ga", 0.3366, 0.1676, 0.5969], ["Ga", 0.5029, 0.4995, 0.5993], ["Ga", 0.6675, 0.8312, 0.5995], ["Ga", 0.5059, 0.0069, 0.597], ["Ga", 0.6716, 0.3354, 0.5996], ["Ga", 0.836, 0.6679, 0.6018], ["Ga", 0.8375, 0.1691, 0.5994], ["N", 0.1663, 0.6631, 0.5853], ["N", 0.3374, 0.0022, 0.5843], ["N", 0.1667, 0.1661, 0.5851], ["N", 0.3352, 0.494, 0.5848], ["N", 0.5002, 0.8321, 0.5862], ["N", 0.5054, 0.3354, 0.5852], ["N", 0.6698, 0.6665, 0.5861], ["N", 0.8332, 0.9995, 0.5859], ["N", 0.6746, 0.172, 0.5846], ["N", 0.8379, 0.5034, 0.5871], ["N", 0.0045, 0.8319, 0.5867], ["N", 0.0029, 0.3367, 0.5864], ["Ga", 0.1657, 0.6654, 0.5439], ["Ga", 0.3334, 0.9999, 0.5431], ["Ga", 0.1664, 0.1669, 0.5436], ["Ga", 0.3336, 0.4986, 0.5435], ["Ga", 0.5002, 0.8329, 0.544], ["Ga", 0.5014, 0.3341, 0.5437], ["Ga", 0.6675, 0.6665, 0.5442], ["Ga", 0.833, 0.0001, 0.544], ["Ga", 0.6683, 0.1682, 0.5434], ["Ga", 0.8347, 0.501, 0.5449], ["Ga", 0.0003, 0.8326, 0.5445], ["Ga", 0.0004, 0.3346, 0.5444], ["N", 0.0, 0.5, 0.5301], ["N", 0.1667, 0.8333, 0.5301], ["N", 0.0, 0.0, 0.5301], ["N", 0.1667, 0.3333, 0.5301], ["N", 0.3333, 0.6667, 0.5301], ["N", 0.3333, 0.1667, 0.5301], ["N", 0.5, 0.5, 0.5301], ["N", 0.6667, 0.8333, 0.5301], ["N", 0.5, 0.0, 0.5301], ["N", 0.6667, 0.3333, 0.5301], ["N", 0.8333, 0.6667, 0.5301], ["N", 0.8333, 0.1667, 0.5301], ["Ga", 0.0, 0.5, 0.4883], ["Ga", 0.1667, 0.8333, 0.4883], ["Ga", 0.0, 0.0, 0.4883], ["Ga", 0.1667, 0.3333, 0.4883], ["Ga", 0.3333, 0.6667, 0.4883], ["Ga", 0.3333, 0.1667, 0.4883], ["Ga", 0.5, 0.5, 0.4883], ["Ga", 0.6667, 0.8333, 0.4883], ["Ga", 0.5, 0.0, 0.4883], ["Ga", 0.6667, 0.3333, 0.4883], ["Ga", 0.8333, 0.6667, 0.4883], ["Ga", 0.8333, 0.1667, 0.4883], ["N", 0.1667, 0.6667, 0.4747], ["N", 0.3333, 1.0, 0.4747], ["N", 0.1667, 0.1667, 0.4747], ["N", 0.3333, 0.5, 0.4747], ["N", 0.5, 0.8333, 0.4747], ["N", 0.5, 0.3333, 0.4747], ["N", 0.6667, 0.6667, 0.4747], ["N", 0.8333, 1.0, 0.4747], ["N", 0.6667, 0.1667, 0.4747], ["N", 0.8333, 0.5, 0.4747], ["N", 0.0, 0.8333, 0.4747], ["N", 1.0, 0.3333, 0.4747], ["Ga", 0.1667, 0.6667, 0.4329], ["Ga", 0.3333, 1.0, 0.4329], ["Ga", 0.1667, 0.1667, 0.4329], ["Ga", 0.3333, 0.5, 0.4329], ["Ga", 0.5, 0.8333, 0.4329], ["Ga", 0.5, 0.3333, 0.4329], ["Ga", 0.6667, 0.6667, 0.4329], ["Ga", 0.8333, 1.0, 0.4329], ["Ga", 0.6667, 0.1667, 0.4329], ["Ga", 0.8333, 0.5, 0.4329], ["Ga", 0.0, 0.8333, 0.4329], ["Ga", 1.0, 0.3333, 0.4329], ["N", 0.0, 0.5, 0.4192], ["N", 0.1667, 0.8333, 0.4192], ["N", 0.0, 0.0, 0.4192], ["N", 0.1667, 0.3333, 0.4192], ["N", 0.3333, 0.6667, 0.4192], ["N", 0.3333, 0.1667, 0.4192], ["N", 0.5, 0.5, 0.4192], ["N", 0.6667, 0.8333, 0.4192], ["N", 0.5, 0.0, 0.4192], ["N", 0.6667, 0.3333, 0.4192], ["N", 0.8333, 0.6667, 0.4192], ["N", 0.8333, 0.1667, 0.4192], ["Ga", 0.0, 0.5, 0.3774], ["Ga", 0.1667, 0.8333, 0.3774], ["Ga", 0.0, 0.0, 0.3774], ["Ga", 0.1667, 0.3333, 0.3774], ["Ga", 0.3333, 0.6667, 0.3774], ["Ga", 0.3333, 0.1667, 0.3774], ["Ga", 0.5, 0.5, 0.3774], ["Ga", 0.6667, 0.8333, 0.3774], ["Ga", 0.5, 0.0, 0.3774], ["Ga", 0.6667, 0.3333, 0.3774], ["Ga", 0.8333, 0.6667, 0.3774], ["Ga", 0.8333, 0.1667, 0.3774], ["N", 0.1667, 0.6667, 0.3637], ["N", 0.3333, 1.0, 0.3637], ["N", 0.1667, 0.1667, 0.3637], ["N", 0.3333, 0.5, 0.3637], ["N", 0.5, 0.8333, 0.3637], ["N", 0.5, 0.3333, 0.3637], ["N", 0.6667, 0.6667, 0.3637], ["N", 0.8333, 1.0, 0.3637], ["N", 0.6667, 0.1667, 0.3637], ["N", 0.8333, 0.5, 0.3637], ["N", 0.0, 0.8333, 0.3637], ["N", 1.0, 0.3333, 0.3637], ["H", 0.3333, 1.0, 0.3419], ["H", 0.1667, 0.1667, 0.3419], ["H", 0.3333, 0.5, 0.3419], ["H", 0.5, 0.8333, 0.3419], ["H", 0.6667, 0.6667, 0.3419], ["H", 0.6667, 0.1667, 0.3419], ["H", 0.8333, 0.5, 0.3419], ["H", 0.0, 0.8333, 0.3419], ["H", 1.0, 0.3333, 0.3419], ["Ga", 0.9977, 0.498, 0.9997], ["Ga", 0.167, 0.8296, 0.9995], ["Ga", 0.0014, 0.9992, 0.0077], ["Ga", 0.1623, 0.3313, 0.9995], ["Ga", 0.332, 0.6638, 0.9998], ["Ga", 0.3319, 0.1648, 0.9982], ["Ga", 0.5015, 0.5008, 0.9991], ["Ga", 0.6652, 0.8316, 0.9993], ["Ga", 0.499, 0.9978, 0.0011], ["Ga", 0.6661, 0.3344, 0.9994], ["Ga", 0.83, 0.6632, 0.9992], ["Ga", 0.8317, 0.168, 0.9992], ["N", 0.1647, 0.6632, 0.0139], ["N", 0.3318, 0.9984, 0.0137], ["N", 0.1674, 0.1673, 0.014], ["N", 0.3314, 0.4961, 0.0131], ["N", 0.5004, 0.8317, 0.0137], ["N", 0.4977, 0.3317, 0.0128], ["N", 0.6669, 0.6681, 0.0138], ["N", 0.8329, 0.0001, 0.0131], ["N", 0.6656, 0.1658, 0.0136], ["N", 0.8329, 0.4998, 0.0139], ["N", 0.9993, 0.8304, 0.0133], ["N", 0.9969, 0.3315, 0.0138], ["Ga", 0.1665, 0.6658, 0.0553], ["Ga", 0.3331, 0.0001, 0.0552], ["Ga", 0.1693, 0.1691, 0.0562], ["Ga", 0.3335, 0.4998, 0.055], ["Ga", 0.4997, 0.8328, 0.0554], ["Ga", 0.5, 0.3334, 0.0548], ["Ga", 0.6665, 0.6666, 0.0552], ["Ga", 0.8313, 0.0001, 0.056], ["Ga", 0.6665, 0.167, 0.0553], ["Ga", 0.8333, 0.4996, 0.0553], ["Ga", 0.9999, 0.8306, 0.056], ["Ga", 0.9997, 0.3335, 0.0553], ["N", 0.0, 0.5, 0.0691], ["N", 0.1667, 0.8333, 0.0691], ["N", 0.0, 0.0, 0.0691], ["N", 0.1667, 0.3333, 0.0691], ["N", 0.3333, 0.6667, 0.0691], ["N", 0.3333, 0.1667, 0.0691], ["N", 0.5, 0.5, 0.0691], ["N", 0.6667, 0.8333, 0.0691], ["N", 0.5, 0.0, 0.0691], ["N", 0.6667, 0.3333, 0.0691], ["N", 0.8333, 0.6667, 0.0691], ["N", 0.8333, 0.1667, 0.0691], ["Ga", 0.0, 0.5, 0.1109], ["Ga", 0.1667, 0.8333, 0.1109], ["Ga", 0.0, 0.0, 0.1109], ["Ga", 0.1667, 0.3333, 0.1109], ["Ga", 0.3333, 0.6667, 0.1109], ["Ga", 0.3333, 0.1667, 0.1109], ["Ga", 0.5, 0.5, 0.1109], ["Ga", 0.6667, 0.8333, 0.1109], ["Ga", 0.5, 0.0, 0.1109], ["Ga", 0.6667, 0.3333, 0.1109], ["Ga", 0.8333, 0.6667, 0.1109], ["Ga", 0.8333, 0.1667, 0.1109], ["N", 0.1667, 0.6667, 0.1246], ["N", 0.3333, 1.0, 0.1246], ["N", 0.1667, 0.1667, 0.1246], ["N", 0.3333, 0.5, 0.1246], ["N", 0.5, 0.8333, 0.1246], ["N", 0.5, 0.3333, 0.1246], ["N", 0.6667, 0.6667, 0.1246], ["N", 0.8333, 1.0, 0.1246], ["N", 0.6667, 0.1667, 0.1246], ["N", 0.8333, 0.5, 0.1246], ["N", 0.0, 0.8333, 0.1246], ["N", 1.0, 0.3333, 0.1246], ["Ga", 0.1667, 0.6667, 0.1664], ["Ga", 0.3333, 1.0, 0.1664], ["Ga", 0.1667, 0.1667, 0.1664], ["Ga", 0.3333, 0.5, 0.1664], ["Ga", 0.5, 0.8333, 0.1664], ["Ga", 0.5, 0.3333, 0.1664], ["Ga", 0.6667, 0.6667, 0.1664], ["Ga", 0.8333, 1.0, 0.1664], ["Ga", 0.6667, 0.1667, 0.1664], ["Ga", 0.8333, 0.5, 0.1664], ["Ga", 0.0, 0.8333, 0.1664], ["Ga", 1.0, 0.3333, 0.1664], ["N", 0.0, 0.5, 0.1801], ["N", 0.1667, 0.8333, 0.1801], ["N", 0.0, 0.0, 0.1801], ["N", 0.1667, 0.3333, 0.1801], ["N", 0.3333, 0.6667, 0.1801], ["N", 0.3333, 0.1667, 0.1801], ["N", 0.5, 0.5, 0.1801], ["N", 0.6667, 0.8333, 0.1801], ["N", 0.5, 0.0, 0.1801], ["N", 0.6667, 0.3333, 0.1801], ["N", 0.8333, 0.6667, 0.1801], ["N", 0.8333, 0.1667, 0.1801], ["Ga", 0.0, 0.5, 0.2219], ["Ga", 0.1667, 0.8333, 0.2219], ["Ga", 0.0, 0.0, 0.2219], ["Ga", 0.1667, 0.3333, 0.2219], ["Ga", 0.3333, 0.6667, 0.2219], ["Ga", 0.3333, 0.1667, 0.2219], ["Ga", 0.5, 0.5, 0.2219], ["Ga", 0.6667, 0.8333, 0.2219], ["Ga", 0.5, 0.0, 0.2219], ["Ga", 0.6667, 0.3333, 0.2219], ["Ga", 0.8333, 0.6667, 0.2219], ["Ga", 0.8333, 0.1667, 0.2219], ["N", 0.1667, 0.6667, 0.2356], ["N", 0.3333, 1.0, 0.2356], ["N", 0.1667, 0.1667, 0.2356], ["N", 0.3333, 0.5, 0.2356], ["N", 0.5, 0.8333, 0.2356], ["N", 0.5, 0.3333, 0.2356], ["N", 0.6667, 0.6667, 0.2356], ["N", 0.8333, 1.0, 0.2356], ["N", 0.6667, 0.1667, 0.2356], ["N", 0.8333, 0.5, 0.2356], ["N", 0.0, 0.8333, 0.2356], ["N", 1.0, 0.3333, 0.2356], ["H", 0.3333, 1.0, 0.2574], ["H", 0.1667, 0.1667, 0.2574], ["H", 0.3333, 0.5, 0.2574], ["H", 0.5, 0.8333, 0.2574], ["H", 0.6667, 0.6667, 0.2574], ["H", 0.6667, 0.1667, 0.2574], ["H", 0.8333, 0.5, 0.2574], ["H", 0.0, 0.8333, 0.2574], ["H", 1.0, 0.3333, 0.2574], ["O", 0.9467, 0.5893, 0.722], ["La", 0.046, 0.7342, 0.6674], ["O", 0.6834, 0.0131, 0.6835], ["La", 0.3568, 0.6674, 0.8696], ["O", 0.4306, 0.2738, 0.7756], ["O", 0.8026, 0.8222, 0.6946], ["O", 0.7536, 0.113, 0.8432], ["O", 0.496, 0.8783, 0.8504], ["O", 0.9853, 0.1388, 0.6894], ["O", 0.1388, 0.3123, 0.9606], ["O", 0.3316, 0.6282, 0.6359], ["O", 0.8114, 0.3205, 0.9116], ["O", 0.1293, 0.4628, 0.7627], ["O", 0.3319, 0.812, 0.913], ["Sc", 0.5245, 0.0531, 0.8328], ["O", 0.8269, 0.1629, 0.9595], ["O", 0.68, 0.8853, 0.8005], ["Sc", 0.1723, 0.1538, 0.6581], ["O", 0.6281, 0.9277, 0.7384], ["La", 0.5236, 0.6287, 0.7977], ["O", 0.515, 0.5206, 0.9603], ["O", 0.8484, 0.5872, 0.8558], ["O", 0.8344, 0.2979, 0.6936], ["O", 0.5724, 0.6711, 0.8476], ["O", 0.082, 0.9267, 0.7912], ["Sc", 0.2008, 0.6226, 0.7966], ["Sc", 0.7655, 0.4278, 0.707], ["O", 0.6371, 0.4869, 0.6912], ["O", 0.7054, 0.3844, 0.7474], ["Sc", 0.5077, 0.9515, 0.7669], ["O", 0.6713, 0.8236, 0.6397], ["O", 0.1961, 0.9725, 0.8657], ["La", 0.3109, 0.6348, 0.725], ["Sc", 0.0571, 0.2409, 0.7615], ["O", 0.8523, 0.3801, 0.8009], ["O", 0.6175, 0.1242, 0.7934], ["Sc", 0.6938, 0.8822, 0.8431], ["O", 0.7106, 0.5544, 0.9076], ["O", 0.1696, 0.4894, 0.9134], ["Sc", 0.8025, 0.1062, 0.7188], ["O", 0.5121, 0.6029, 0.746], ["O", 0.5092, 0.4981, 0.6397], ["O", 0.1435, 0.9247, 0.7363], ["O", 0.4689, 0.1268, 0.9122], ["Sc", 0.1704, 0.8919, 0.8265], ["O", 0.5331, 0.0288, 0.6355], ["Sc", 0.6218, 0.3214, 0.7867], ["Sc", 0.002, 0.3364, 0.9354], ["La", 0.6086, 0.4773, 0.8629], ["O", 0.211, 0.8284, 0.6373], ["O", 0.0026, 0.5041, 0.6427], ["La", 0.4507, 0.8293, 0.6603], ["O", 0.3355, 0.6706, 0.9608], ["O", 0.349, 0.9893, 0.806], ["O", 0.5137, 0.1795, 0.689], ["O", 0.4982, 0.6675, 0.911], ["O", 0.6719, 0.8437, 0.9593], ["O", 0.673, 0.0198, 0.9104], ["Sc", 0.8337, 0.9923, 0.6607], ["O", 0.3108, 0.1414, 0.9598], ["Sc", 0.6727, 0.1716, 0.6619], ["O", 0.8739, 0.8795, 0.8359], ["Sc", 0.8309, 0.5084, 0.9342], ["Sc", 0.2771, 0.0654, 0.7704], ["O", 0.815, 0.7632, 0.7632], ["Sc", 0.6991, 0.7908, 0.7324], ["Sc", 0.0598, 0.0392, 0.7171], ["O", 0.6761, 0.4977, 0.8085], ["O", 0.415, 0.0397, 0.746], ["O", 0.1588, 0.3247, 0.6399], ["O", 0.3848, 0.3321, 0.8862], ["O", 0.9981, 0.0052, 0.6379], ["Sc", 0.3319, 0.4864, 0.663], ["Sc", 0.8234, 0.0067, 0.9317], ["O", 0.5251, 0.2164, 0.8503], ["Sc", 0.1655, 0.6585, 0.935], ["La", 0.3335, 0.4149, 0.9291], ["Sc", 0.8181, 0.1824, 0.8023], ["O", 0.3349, 0.3173, 0.6844], ["O", 0.0142, 0.6297, 0.7787], ["Sc", 0.806, 0.179, 0.8846], ["O", 0.1196, 0.6923, 0.8292], ["O", 0.1769, 0.4746, 0.6904], ["Sc", 0.3315, 0.0041, 0.7062], ["O", 0.2981, 0.8149, 0.6983], ["O", 0.2002, 0.1967, 0.7432], ["Sc", 0.3714, 0.1506, 0.8793], ["O", 0.1667, 0.0034, 0.6847], ["O", 0.9112, 0.0285, 0.7433], ["O", 0.3127, 0.5698, 0.82], ["O", 0.8708, 0.2378, 0.7545], ["Sc", 0.6763, 0.675, 0.935], ["O", 0.1733, 0.8215, 0.9606], ["O", 0.4984, 0.9969, 0.9607], ["Sc", 0.487, 0.8141, 0.9355], ["Sc", 0.4993, 0.3186, 0.6601], ["Sc", 0.3294, 0.9909, 0.9413], ["Sc", 0.8906, 0.5671, 0.8173], ["Sc", 0.8969, 0.9319, 0.7945], ["O", 0.6633, 0.3259, 0.6392], ["Sc", 0.0096, 0.3525, 0.6652], ["O", 0.3361, 0.1809, 0.6359], ["O", 0.8364, 0.6754, 0.6419], ["O", 0.9952, 0.4932, 0.9597], ["Sc", 0.9314, 0.4448, 0.7572], ["Sc", 0.6704, 0.6618, 0.6651], ["O", 0.3629, 0.7497, 0.7721], ["La", 0.9554, 0.7822, 0.8845], ["O", 0.6818, 0.3365, 0.9604], ["O", 0.0053, 0.6502, 0.9129], ["O", 0.9816, 0.1493, 0.798], ["O", 0.9539, 0.1735, 0.9063], ["La", 0.4511, 0.3776, 0.7293], ["O", 0.8327, 0.852, 0.9131], ["O", 0.4809, 0.6497, 0.6879], ["Sc", 0.6453, 0.1736, 0.9368], ["O", 0.8455, 0.1744, 0.6398], ["O", 0.818, 0.6526, 0.9604], ["Sc", 0.9863, 0.7529, 0.7527]]}, "structure_after_r2scan": {"lattice_angstrom": [[9.567, 5.524, 0.0], [-9.567, 5.524, 0.0], [0.0, 0.0, 46.818]], "sites_fractional": [["Ga", 0.0014, 0.5004, 0.6019], ["Ga", 0.1742, 0.8342, 0.5995], ["Ga", 0.9998, 0.9982, 0.5984], ["Ga", 0.1667, 0.3328, 0.5993], ["Ga", 0.3304, 0.6602, 0.5977], ["Ga", 0.3352, 0.1676, 0.5976], ["Ga", 0.502, 0.5008, 0.5994], ["Ga", 0.6668, 0.8316, 0.5998], ["Ga", 0.5038, 0.0062, 0.5971], ["Ga", 0.6699, 0.3363, 0.5993], ["Ga", 0.8352, 0.6681, 0.6022], ["Ga", 0.8361, 0.1684, 0.5989], ["N", 0.1655, 0.6633, 0.5854], ["N", 0.3352, 0.0016, 0.5846], ["N", 0.1663, 0.1667, 0.5852], ["N", 0.3346, 0.4955, 0.585], ["N", 0.5, 0.8329, 0.5861], ["N", 0.5035, 0.3358, 0.5853], ["N", 0.6696, 0.6672, 0.5863], ["N", 0.8318, 0.9992, 0.5857], ["N", 0.6726, 0.1719, 0.5847], ["N", 0.837, 0.5036, 0.587], ["N", 0.003, 0.8317, 0.5867], ["N", 0.0019, 0.3356, 0.5861], ["Ga", 0.1657, 0.6657, 0.544], ["Ga", 0.333, 0.9999, 0.5434], ["Ga", 0.1665, 0.167, 0.5438], ["Ga", 0.3335, 0.4988, 0.5436], ["Ga", 0.5003, 0.8331, 0.5441], ["Ga", 0.5009, 0.3341, 0.5438], ["Ga", 0.6676, 0.6667, 0.5444], ["Ga", 0.8328, 1.0, 0.544], ["Ga", 0.668, 0.1681, 0.5435], ["Ga", 0.8345, 0.5011, 0.5449], ["Ga", 0.0001, 0.8324, 0.5446], ["Ga", 0.0004, 0.3344, 0.5443], ["N", 0.0, 0.5, 0.5301], ["N", 0.1667, 0.8333, 0.5301], ["N", 0.0, 0.0, 0.5301], ["N", 0.1667, 0.3333, 0.5301], ["N", 0.3333, 0.6667, 0.5301], ["N", 0.3333, 0.1667, 0.5301], ["N", 0.5, 0.5, 0.5301], ["N", 0.6667, 0.8333, 0.5301], ["N", 0.5, 0.0, 0.5301], ["N", 0.6667, 0.3333, 0.5301], ["N", 0.8333, 0.6667, 0.5301], ["N", 0.8333, 0.1667, 0.5301], ["Ga", 0.0, 0.5, 0.4883], ["Ga", 0.1667, 0.8333, 0.4883], ["Ga", 0.0, 0.0, 0.4883], ["Ga", 0.1667, 0.3333, 0.4883], ["Ga", 0.3333, 0.6667, 0.4883], ["Ga", 0.3333, 0.1667, 0.4883], ["Ga", 0.5, 0.5, 0.4883], ["Ga", 0.6667, 0.8333, 0.4883], ["Ga", 0.5, 0.0, 0.4883], ["Ga", 0.6667, 0.3333, 0.4883], ["Ga", 0.8333, 0.6667, 0.4883], ["Ga", 0.8333, 0.1667, 0.4883], ["N", 0.1667, 0.6667, 0.4747], ["N", 0.3333, 1.0, 0.4747], ["N", 0.1667, 0.1667, 0.4747], ["N", 0.3333, 0.5, 0.4747], ["N", 0.5, 0.8333, 0.4747], ["N", 0.5, 0.3333, 0.4747], ["N", 0.6667, 0.6667, 0.4747], ["N", 0.8333, 1.0, 0.4747], ["N", 0.6667, 0.1667, 0.4747], ["N", 0.8333, 0.5, 0.4747], ["N", 0.0, 0.8333, 0.4747], ["N", 1.0, 0.3333, 0.4747], ["Ga", 0.1667, 0.6667, 0.4329], ["Ga", 0.3333, 1.0, 0.4329], ["Ga", 0.1667, 0.1667, 0.4329], ["Ga", 0.3333, 0.5, 0.4329], ["Ga", 0.5, 0.8333, 0.4329], ["Ga", 0.5, 0.3333, 0.4329], ["Ga", 0.6667, 0.6667, 0.4329], ["Ga", 0.8333, 1.0, 0.4329], ["Ga", 0.6667, 0.1667, 0.4329], ["Ga", 0.8333, 0.5, 0.4329], ["Ga", 0.0, 0.8333, 0.4329], ["Ga", 1.0, 0.3333, 0.4329], ["N", 0.0, 0.5, 0.4192], ["N", 0.1667, 0.8333, 0.4192], ["N", 0.0, 0.0, 0.4192], ["N", 0.1667, 0.3333, 0.4192], ["N", 0.3333, 0.6667, 0.4192], ["N", 0.3333, 0.1667, 0.4192], ["N", 0.5, 0.5, 0.4192], ["N", 0.6667, 0.8333, 0.4192], ["N", 0.5, 0.0, 0.4192], ["N", 0.6667, 0.3333, 0.4192], ["N", 0.8333, 0.6667, 0.4192], ["N", 0.8333, 0.1667, 0.4192], ["Ga", 0.0, 0.5, 0.3774], ["Ga", 0.1667, 0.8333, 0.3774], ["Ga", 0.0, 0.0, 0.3774], ["Ga", 0.1667, 0.3333, 0.3774], ["Ga", 0.3333, 0.6667, 0.3774], ["Ga", 0.3333, 0.1667, 0.3774], ["Ga", 0.5, 0.5, 0.3774], ["Ga", 0.6667, 0.8333, 0.3774], ["Ga", 0.5, 0.0, 0.3774], ["Ga", 0.6667, 0.3333, 0.3774], ["Ga", 0.8333, 0.6667, 0.3774], ["Ga", 0.8333, 0.1667, 0.3774], ["N", 0.1667, 0.6667, 0.3637], ["N", 0.3333, 1.0, 0.3637], ["N", 0.1667, 0.1667, 0.3637], ["N", 0.3333, 0.5, 0.3637], ["N", 0.5, 0.8333, 0.3637], ["N", 0.5, 0.3333, 0.3637], ["N", 0.6667, 0.6667, 0.3637], ["N", 0.8333, 1.0, 0.3637], ["N", 0.6667, 0.1667, 0.3637], ["N", 0.8333, 0.5, 0.3637], ["N", 0.0, 0.8333, 0.3637], ["N", 1.0, 0.3333, 0.3637], ["H", 0.3333, 1.0, 0.3419], ["H", 0.1667, 0.1667, 0.3419], ["H", 0.3333, 0.5, 0.3419], ["H", 0.5, 0.8333, 0.3419], ["H", 0.6667, 0.6667, 0.3419], ["H", 0.6667, 0.1667, 0.3419], ["H", 0.8333, 0.5, 0.3419], ["H", 0.0, 0.8333, 0.3419], ["H", 1.0, 0.3333, 0.3419], ["Ga", 0.9961, 0.4993, 0.9996], ["Ga", 0.1658, 0.8309, 0.9998], ["Ga", 0.0006, 0.0002, 0.0073], ["Ga", 0.1604, 0.3321, 0.9994], ["Ga", 0.3305, 0.6646, 0.9997], ["Ga", 0.3304, 0.1655, 0.9982], ["Ga", 0.5002, 0.5019, 0.9995], ["Ga", 0.6632, 0.8326, 0.9993], ["Ga", 0.4974, 0.9991, 0.0008], ["Ga", 0.6648, 0.3353, 0.9994], ["Ga", 0.8284, 0.664, 0.9993], ["Ga", 0.8305, 0.1693, 0.9991], ["N", 0.1635, 0.6641, 0.0139], ["N", 0.3309, 0.9995, 0.0138], ["N", 0.1662, 0.1686, 0.014], ["N", 0.3298, 0.4972, 0.0132], ["N", 0.4985, 0.8328, 0.0137], ["N", 0.4967, 0.3326, 0.0129], ["N", 0.666, 0.6696, 0.0139], ["N", 0.8319, 0.001, 0.013], ["N", 0.6643, 0.1667, 0.0135], ["N", 0.8315, 0.5006, 0.0139], ["N", 0.9979, 0.8312, 0.0134], ["N", 0.9956, 0.3328, 0.0138], ["Ga", 0.1663, 0.6658, 0.0552], ["Ga", 0.3332, 0.0003, 0.0552], ["Ga", 0.1692, 0.1693, 0.056], ["Ga", 0.3332, 0.4999, 0.0549], ["Ga", 0.4994, 0.833, 0.0552], ["Ga", 0.4998, 0.3333, 0.0547], ["Ga", 0.6664, 0.6668, 0.0552], ["Ga", 0.8311, 0.0002, 0.0558], ["Ga", 0.6663, 0.1671, 0.0551], ["Ga", 0.8332, 0.4997, 0.0552], ["Ga", 0.9997, 0.8308, 0.0559], ["Ga", 0.9996, 0.3337, 0.0552], ["N", 0.0, 0.5, 0.0691], ["N", 0.1667, 0.8333, 0.0691], ["N", 0.0, 0.0, 0.0691], ["N", 0.1667, 0.3333, 0.0691], ["N", 0.3333, 0.6667, 0.0691], ["N", 0.3333, 0.1667, 0.0691], ["N", 0.5, 0.5, 0.0691], ["N", 0.6667, 0.8333, 0.0691], ["N", 0.5, 0.0, 0.0691], ["N", 0.6667, 0.3333, 0.0691], ["N", 0.8333, 0.6667, 0.0691], ["N", 0.8333, 0.1667, 0.0691], ["Ga", 0.0, 0.5, 0.1109], ["Ga", 0.1667, 0.8333, 0.1109], ["Ga", 0.0, 0.0, 0.1109], ["Ga", 0.1667, 0.3333, 0.1109], ["Ga", 0.3333, 0.6667, 0.1109], ["Ga", 0.3333, 0.1667, 0.1109], ["Ga", 0.5, 0.5, 0.1109], ["Ga", 0.6667, 0.8333, 0.1109], ["Ga", 0.5, 0.0, 0.1109], ["Ga", 0.6667, 0.3333, 0.1109], ["Ga", 0.8333, 0.6667, 0.1109], ["Ga", 0.8333, 0.1667, 0.1109], ["N", 0.1667, 0.6667, 0.1246], ["N", 0.3333, 1.0, 0.1246], ["N", 0.1667, 0.1667, 0.1246], ["N", 0.3333, 0.5, 0.1246], ["N", 0.5, 0.8333, 0.1246], ["N", 0.5, 0.3333, 0.1246], ["N", 0.6667, 0.6667, 0.1246], ["N", 0.8333, 1.0, 0.1246], ["N", 0.6667, 0.1667, 0.1246], ["N", 0.8333, 0.5, 0.1246], ["N", 0.0, 0.8333, 0.1246], ["N", 1.0, 0.3333, 0.1246], ["Ga", 0.1667, 0.6667, 0.1664], ["Ga", 0.3333, 1.0, 0.1664], ["Ga", 0.1667, 0.1667, 0.1664], ["Ga", 0.3333, 0.5, 0.1664], ["Ga", 0.5, 0.8333, 0.1664], ["Ga", 0.5, 0.3333, 0.1664], ["Ga", 0.6667, 0.6667, 0.1664], ["Ga", 0.8333, 1.0, 0.1664], ["Ga", 0.6667, 0.1667, 0.1664], ["Ga", 0.8333, 0.5, 0.1664], ["Ga", 0.0, 0.8333, 0.1664], ["Ga", 1.0, 0.3333, 0.1664], ["N", 0.0, 0.5, 0.1801], ["N", 0.1667, 0.8333, 0.1801], ["N", 0.0, 0.0, 0.1801], ["N", 0.1667, 0.3333, 0.1801], ["N", 0.3333, 0.6667, 0.1801], ["N", 0.3333, 0.1667, 0.1801], ["N", 0.5, 0.5, 0.1801], ["N", 0.6667, 0.8333, 0.1801], ["N", 0.5, 0.0, 0.1801], ["N", 0.6667, 0.3333, 0.1801], ["N", 0.8333, 0.6667, 0.1801], ["N", 0.8333, 0.1667, 0.1801], ["Ga", 0.0, 0.5, 0.2219], ["Ga", 0.1667, 0.8333, 0.2219], ["Ga", 0.0, 0.0, 0.2219], ["Ga", 0.1667, 0.3333, 0.2219], ["Ga", 0.3333, 0.6667, 0.2219], ["Ga", 0.3333, 0.1667, 0.2219], ["Ga", 0.5, 0.5, 0.2219], ["Ga", 0.6667, 0.8333, 0.2219], ["Ga", 0.5, 0.0, 0.2219], ["Ga", 0.6667, 0.3333, 0.2219], ["Ga", 0.8333, 0.6667, 0.2219], ["Ga", 0.8333, 0.1667, 0.2219], ["N", 0.1667, 0.6667, 0.2356], ["N", 0.3333, 1.0, 0.2356], ["N", 0.1667, 0.1667, 0.2356], ["N", 0.3333, 0.5, 0.2356], ["N", 0.5, 0.8333, 0.2356], ["N", 0.5, 0.3333, 0.2356], ["N", 0.6667, 0.6667, 0.2356], ["N", 0.8333, 1.0, 0.2356], ["N", 0.6667, 0.1667, 0.2356], ["N", 0.8333, 0.5, 0.2356], ["N", 0.0, 0.8333, 0.2356], ["N", 1.0, 0.3333, 0.2356], ["H", 0.3333, 1.0, 0.2574], ["H", 0.1667, 0.1667, 0.2574], ["H", 0.3333, 0.5, 0.2574], ["H", 0.5, 0.8333, 0.2574], ["H", 0.6667, 0.6667, 0.2574], ["H", 0.6667, 0.1667, 0.2574], ["H", 0.8333, 0.5, 0.2574], ["H", 0.0, 0.8333, 0.2574], ["H", 1.0, 0.3333, 0.2574], ["O", 0.917, 0.5745, 0.7203], ["La", 0.039, 0.7045, 0.6677], ["O", 0.6758, 0.013, 0.6836], ["La", 0.3371, 0.6632, 0.871], ["O", 0.4033, 0.2765, 0.7757], ["O", 0.8031, 0.8276, 0.697], ["O", 0.7353, 0.1168, 0.8438], ["O", 0.4792, 0.8809, 0.8531], ["O", 0.0017, 0.1508, 0.6844], ["O", 0.1349, 0.3153, 0.9606], ["O", 0.3342, 0.6342, 0.6361], ["O", 0.8075, 0.3238, 0.9118], ["O", 0.0996, 0.4604, 0.7628], ["O", 0.3252, 0.8155, 0.9137], ["Sc", 0.5153, 0.0563, 0.8344], ["O", 0.8243, 0.166, 0.9596], ["O", 0.6607, 0.8805, 0.8042], ["Sc", 0.1665, 0.155, 0.6588], ["O", 0.5812, 0.9255, 0.74], ["La", 0.4971, 0.6364, 0.7988], ["O", 0.5124, 0.5246, 0.9611], ["O", 0.8312, 0.593, 0.8558], ["O", 0.8224, 0.2932, 0.6935], ["O", 0.547, 0.6687, 0.849], ["O", 0.0792, 0.964, 0.7977], ["Sc", 0.1701, 0.6205, 0.7974], ["Sc", 0.7322, 0.4049, 0.7074], ["O", 0.6281, 0.4899, 0.6913], ["O", 0.674, 0.3822, 0.7483], ["Sc", 0.4556, 0.9539, 0.7703], ["O", 0.6713, 0.8267, 0.6401], ["O", 0.1918, 0.9767, 0.8673], ["La", 0.2992, 0.6415, 0.7264], ["Sc", 0.0206, 0.2355, 0.7588], ["O", 0.8355, 0.3901, 0.802], ["O", 0.5987, 0.13, 0.7938], ["Sc", 0.6705, 0.8801, 0.8464], ["O", 0.7008, 0.5545, 0.9085], ["O", 0.1647, 0.4949, 0.913], ["Sc", 0.7413, 0.1044, 0.7225], ["O", 0.4939, 0.6111, 0.7469], ["O", 0.5084, 0.5033, 0.6398], ["O", 0.0909, 0.9144, 0.7392], ["O", 0.4653, 0.1298, 0.9122], ["Sc", 0.1683, 0.9037, 0.8273], ["O", 0.5262, 0.0286, 0.6357], ["Sc", 0.5911, 0.3223, 0.7885], ["Sc", 0.9981, 0.3395, 0.9352], ["La", 0.5935, 0.4856, 0.8636], ["O", 0.2021, 0.8245, 0.6379], ["O", 0.9987, 0.4951, 0.642], ["La", 0.4493, 0.8323, 0.6614], ["O", 0.3311, 0.6716, 0.9608], ["O", 0.3425, 0.9737, 0.8061], ["O", 0.5237, 0.1924, 0.6902], ["O", 0.4934, 0.6695, 0.9117], ["O", 0.6669, 0.8476, 0.9595], ["O", 0.6685, 0.0224, 0.9104], ["Sc", 0.8329, 0.999, 0.6609], ["O", 0.3061, 0.1417, 0.9599], ["Sc", 0.6724, 0.1757, 0.6603], ["O", 0.8543, 0.8821, 0.8404], ["Sc", 0.8249, 0.5103, 0.9339], ["Sc", 0.2321, 0.0735, 0.7681], ["O", 0.7929, 0.7798, 0.7638], ["Sc", 0.6793, 0.8072, 0.7328], ["Sc", 0.0242, 0.0261, 0.7151], ["O", 0.6508, 0.5039, 0.8088], ["O", 0.3756, 0.0426, 0.7456], ["O", 0.1611, 0.3311, 0.6396], ["O", 0.3729, 0.3359, 0.887], ["O", 0.994, 0.0086, 0.6373], ["Sc", 0.3301, 0.4919, 0.6634], ["Sc", 0.8195, 0.0109, 0.9319], ["O", 0.507, 0.2205, 0.8493], ["Sc", 0.1585, 0.6615, 0.9354], ["La", 0.3316, 0.4232, 0.9298], ["Sc", 0.7981, 0.1916, 0.8027], ["O", 0.3342, 0.3231, 0.6844], ["O", 0.9797, 0.6374, 0.7771], ["Sc", 0.8007, 0.183, 0.8848], ["O", 0.0908, 0.6984, 0.828], ["O", 0.1727, 0.4814, 0.6904], ["Sc", 0.3287, 0.0153, 0.7041], ["O", 0.2891, 0.8203, 0.6986], ["O", 0.1658, 0.1891, 0.7428], ["Sc", 0.3633, 0.1564, 0.8801], ["O", 0.1627, 0.0123, 0.6869], ["O", 0.87, 0.0401, 0.7367], ["O", 0.2834, 0.5739, 0.8217], ["O", 0.8356, 0.2408, 0.7562], ["Sc", 0.6734, 0.6789, 0.9358], ["O", 0.1706, 0.8244, 0.9611], ["O", 0.494, 0.9993, 0.9606], ["Sc", 0.4829, 0.8172, 0.9355], ["Sc", 0.4962, 0.3253, 0.6601], ["Sc", 0.3241, 0.9918, 0.9408], ["Sc", 0.8676, 0.5773, 0.8166], ["Sc", 0.8789, 0.9331, 0.7995], ["O", 0.6597, 0.3287, 0.6388], ["Sc", 0.0068, 0.3435, 0.6664], ["O", 0.3353, 0.1826, 0.6365], ["O", 0.8345, 0.6746, 0.6424], ["O", 0.9912, 0.4955, 0.9598], ["Sc", 0.9075, 0.4486, 0.7581], ["Sc", 0.6707, 0.6661, 0.6659], ["O", 0.3322, 0.744, 0.773], ["La", 0.9494, 0.7874, 0.8842], ["O", 0.6775, 0.3381, 0.9605], ["O", 0.999, 0.6517, 0.913], ["O", 0.9508, 0.1447, 0.7957], ["O", 0.9484, 0.1768, 0.9062], ["La", 0.438, 0.3881, 0.73], ["O", 0.8308, 0.8557, 0.9145], ["O", 0.4802, 0.6556, 0.6888], ["Sc", 0.6397, 0.1759, 0.9367], ["O", 0.8407, 0.1731, 0.6393], ["O", 0.8148, 0.6547, 0.9607], ["Sc", 0.9331, 0.7329, 0.7473]]}, "definitions": "The barrier for holes is the channel's valence edge less the insulator's, and that for electrons is the insulator's conduction edge less the channel's. By our own rule, the glass's valence edge passes over one filled level for every 20 anions, which in oxides usually puts it 0.2 to 0.7 eV under the highest, and with nitrogen can put it further. Its conduction edge passes over up to as many empty levels that are spread over fewer than ten atoms.", "run_times": ["r²SCAN and HSE06 on the channel's crystal (4 atoms): 11 s on 16 vCPUs (Intel Xeon).", "melt, quench and vibrations of the glass with PET-MAD, 6 runs (100 atoms): 1,776 to 2,108 s each on 4 vCPUs (AMD EPYC).", "r²SCAN relaxation of the glass in the DFT code, 6 runs (100 atoms): 140 to 471 s each on 16 vCPUs (AMD EPYC, Intel Xeon).", "levels of the glass in the DFT code, once with HSE06 and twice with dielectric-dependent PBE0, 6 runs (100 atoms): 252 to 599 s each on 16 vCPUs (AMD EPYC, Intel Xeon).", "melt and quench of the insulator on the channel with PET-MAD, 10 runs (287 atoms): 689 to 2,045 s each on 16 vCPUs (AMD EPYC, Intel Xeon).", "r²SCAN relaxation of the stack in the DFT code, 10 runs (377 atoms): 352 to 1,118 s each on 16 vCPUs (AMD EPYC, Intel Xeon)."]}